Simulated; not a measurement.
{"formula": "PbAtBr2", "space_group": "C2/m", "property": "orbital make-up of the electronic states", "method": {"name": "r²SCAN+rVV10, with Löwdin's projections of the states", "program": "our DFT code", "known_error": "In our tests on 61 crystals, our DFT code and VASP agreed within 0.05 eV on a centre and 1 point on a share nine times in ten, but another choice of orbitals often changes a share by 10 to 60% of itself, and typically moves a centre by 0.1 eV, or by 0.3 for an early metal's d and 0.7 for a metal's p."}, "notes": ["Our DFT code projects the states on free atoms' orbitals, made orthogonal by Löwdin's method, and our own script averages over energy, so counts and shares are approximate.", "A shell's centre is the mean energy of the middle 80% of its filled states, over all its element's atoms, and its marks are the means around their 10% and 90% points. Its count includes its share of the bonds, so a formally empty shell has one too.", "Energies are from the valence-band top, and states are counted down to −17 eV. A shell may have gaps between its marks, so its centre is a mean and needn't be a level. Weight in a distant band can pull a mark far out, and the centre too.", "The shares of the highest filled and the lowest empty state are means over any states that are degenerate with them. Those within 0.3 eV can differ, since a flatter band nearby can outweigh that state.", "The rest of the states lies in shells that aren't named, such as most elements' outer s, or in no orbital, as between the atoms.", "These states are calculated without spin–orbit coupling, which would split At 6p, Br 4p and Pb 6p, and could mix or swap the make-up of the band edges.", "The remaining notes are on the crystal's structure and ground state.", "Nearly all the compounds of At from which the hull is built are copies of like elements' compounds, so a missing competing phase is likelier than usual.", "Spin–orbit coupling, left out unless a result names it, is strong in At. In our r²SCAN tests it raised four astatides' formation energies by 0.2 eV per At atom, lowered KAtF₄'s by as much, and narrowed the astatides' gaps by up to 0.9 eV.", "The ground state's two gaps alone don't show whether spin–orbit coupling has inverted the bands.", "Without spin–orbit coupling, the gap in r²SCAN+rVV10 of a compound of Pb, Bi or Po can be far wider than the real one, as it is in PbTe and Bi₂Te₃.", "With spin–orbit coupling a gap in r²SCAN+rVV10 is usually too narrow, unless the bands are inverted, so it needn't be nearer the real one than the gap without."], "values": {"filled_shells": {"Pb 6s": {"electrons_per_atom": 2.0, "centre_eV": -7.25, "lower_mark_eV": -8.3, "upper_mark_eV": -1.5}, "Pb 6p": {"electrons_per_atom": 1.4, "centre_eV": null, "lower_mark_eV": null, "upper_mark_eV": -2.2}, "At 6p": {"electrons_per_atom": 4.9, "centre_eV": -1.88, "lower_mark_eV": -4.2, "upper_mark_eV": -0.5}, "Br 4p": {"electrons_per_atom": 5.4, "centre_eV": -2.43, "lower_mark_eV": -4.0, "upper_mark_eV": -1.4}}, "shares_within_0.3_eV_of_the_valence_band_top_percent": {"At 6p": 97, "Br 4p": 2, "Pb 6p": 1}, "shares_within_0.3_eV_of_the_conduction_band_bottom_percent": {"At 6p": 78, "Pb 6p": 9, "Br 4p": 8, "the rest": 5}, "shares_of_the_highest_filled_state_percent": {"At 6p": 98, "Br 4p": 1}, "shares_of_the_lowest_empty_state_percent": {"At 6p": 76, "Pb 6p": 13, "Br 4p": 5, "the rest": 6}}, "structure": {"cell": {"a": 19.15, "b": 4.477, "c": 8.126, "beta": 110.24}, "sites": [["Pb", "4i", 0.2253, 0, 0.2183], ["At", "4i", 0.0414, 0, 0.1875], ["Br", "4i", 0.1757, 0, 0.5689], ["Br", "4i", 0.3399, 0, 0.0471]], "relaxed_in": "r²SCAN+rVV10", "starting_structure": "a guess, made by putting other elements into another crystal's structure, with its cell estimated from like compounds, by learned potentials and a fit to DFT's volumes"}, "ground_state": {"method": "r²SCAN+rVV10", "program": "our DFT code", "energy_above_hull_meV_per_atom": 62, "magnetic_order": "none"}, "notes_on_the_results": {"notes": ["Part of Pb 6p lies far down, among the s bands, which pull its lower mark down to −14.6 eV, and can pull its centre too, which comes out at −4.39 eV, so neither is given as a value."]}, "run_times": {"this_property": ["Our DFT code, r²SCAN+rVV10 single point with density of states (8 atoms, 144 k-points, 1,352-point k-mesh for the density of states): 51 s on 16 vCPUs (Intel Xeon)."]}}